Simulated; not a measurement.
{"material": "P6₃/mmc Cr₂AlC(0001) on P6₃/mmc Ti₂AlC(0001)", "family": "joints between two conductors", "design": {"substrate": "Ti2AlC", "film": "Cr2AlC", "fit": 1}, "method": "One abrupt interface between two stoichiometric slabs in vacuum, at 0 K, with the film strained to the substrate. Indices are on the axes of each space group's standard setting. Each crystal was relaxed beforehand in r²SCAN+rVV10 in VASP. The learned potential PET-MAD ranked its faces and endings, and with D3 chose the arrangement, and but for magnetic metals and some other magnets set the film's thinning and inner displacements and each slab's far face, which DFT holds as they are. r²SCAN+rVV10 in our DFT code (PAW, 480 eV, dipole correction) relaxed up to 6 Å on each side of the interface, and the same atoms of each slab alone, for up to three pairs of endings. The values are those of the pair with the highest work of separation less the cost of its two cuts, which is the potential's less what the bare slabs gain in DFT.", "check_against_measurements": {"summary": "The works were compared with published values for 30 pairs. The 6 pairs of solid elements, whose values rest on estimated surface energies, were 0.27 J/m² off (root mean square), but the 24 of a metal on a carbide, nitride or boride, mostly measured as liquid drops and then raised by 28% (the median by which the solid metals' calculated surface energies exceed their liquids' measured surface tensions), were 1.3 J/m² too high on average, and their differences hardly beat predicting none (1.15 against 1.26 J/m²). The work functions of 41 faces, nearly all of elements, were 0.31 eV off, and 0.11 eV too low on average. Works between other compounds, and the distance, are unchecked. About a fifth of the library was added after this comparison: most of its magnets, ordered alloys and semimetals, every crystal of over 24 atoms, and those with Pr, Nd or a noble gas.", "properties": {"work of separation": {"bar": "missed, with an error in a change of 1.18 J/m², against a bar of 0.45 and 1.44 for predicting no change", "least_change_taken_as_resolved": "1.45 J/m²"}, "contact potential": {"bar": "missed, with an error in a change of 0.41 eV, against a bar of 0.30 and 0.82 for predicting no change", "least_change_taken_as_resolved": "0.45 eV"}}}, "warnings": ["Cr₂AlC is taken to have no magnetic order, and so has no spin here, whether or not r²SCAN would give it a moment.", "Nothing tests how far the two crystals would react in time, or whether this interface could be grown. Other faces, endings or oxygen contents can give very different values."], "substrate": {"formula": "Ti2AlC", "space_group": "P6_3/mmc", "lattice_lengths_A": [3.052, 3.052, 13.682], "face": "(0001)", "cells_in_the_ending": 1, "outer_planes_before_relaxing": "Ti, C at 1.1 Å, Ti at 2.3 Å", "on_the_relaxed_bare_face": "each element's outermost atom lies at a depth of 0.0 Å for Ti, 1.1 Å for C and 4.6 Å for Al", "bare_work_function_eV": 4.82}, "film": {"formula": "Cr2AlC", "space_group": "P6_3/mmc", "lattice_lengths_A": [2.824, 2.824, 12.603], "face": "(0001)", "cells_in_the_ending": 1, "outer_planes_before_relaxing": "Cr, C at 1.1 Å, Cr at 2.1 Å", "on_the_relaxed_bare_face": "each element's outermost atom lies at a depth of 0.0 Å for Cr, 1.0 Å for C and 4.2 Å for Al", "note": "The lattice lengths are the unstrained crystal's, and the bare levels the strained film's.", "bare_work_function_eV": 4.75}, "fit": "19 cells of Cr₂AlC(0001) on 16 of Ti₂AlC(0001), with [7-810] along [11-20], in 129.1 Å² and 280 atoms; the film is strained by −0.8% and −0.8% in the plane and +0.3% along its normal", "values": {"work_of_separation_J_per_m2": 5.09, "shortest_distance_across_A": 2.4, "contact_potential_eV": -0.07}, "standard_errors": {}, "definitions": {"work_of_separation_J_per_m2": "The energy to part the interface into two relaxed slabs, with the film still strained.", "shortest_distance_across_A": "The shortest distance between an atom of the substrate and one of the film.", "contact_potential_eV": "The film's work function less the substrate's, on the bare faces that join."}, "search": ["the learned potential PET-MAD, with D3's dispersion, relaxed 64 placings of 4 pairs of endings, and has a work of separation of 5.46 J/m² for this one", "Ti₂AlC ends, before relaxing and in one cell of its face, in Ti, C at 1.1 Å, Ti at 2.3 Å", "Cr₂AlC ends, before relaxing and in one cell of its face, in Cr, C at 1.1 Å, Cr at 2.1 Å"], "other_endings": ["in the same DFT with Cr₂AlC ending in Al, Cr at 2.1 Å, which ranks 0.88 J/m² behind: contact potential −0.34 eV and work of separation 4.14 J/m², with a bare work function of 4.48 eV for Cr₂AlC and Al–Ti nearest across (its joined cell's furthest atom, of Al, moved 0.22 Å)", "in the same DFT with Ti₂AlC ending in Al, Ti at 2.3 Å, which ranks 0.88 J/m² behind: contact potential +0.46 eV and work of separation 4.23 J/m², with a bare work function of 4.28 eV for Ti₂AlC and Cr–Al nearest across (its joined cell's furthest atom, of Al, moved 0.88 Å)"], "bonding": "shortest distance across 2.40 Å (Cr–Ti, the film's atom first); contacts within 1.17 times their covalent radii and 0.7 Å of both atoms' shortest: Cr–Ti 29.4 per nm² at 2.40–3.20 Å", "structure": {"cell_A": [[12.208, 0.0, 0.0], [-6.104, 10.572, 0.0], [0.0, 0.0, 38.4]], "symbols": "Al Ti C Ti Al Ti C Ti Al Ti C Ti Al Ti C Ti Al Ti C Ti Al Ti C Ti Al Ti C Ti Al Ti C Ti Al Ti C Ti Al Ti C Ti Al Ti C Ti Al Ti C Ti Al Ti C Ti Al Ti C Ti Al Ti C Ti Al Ti C Ti Al Ti C Ti Al Ti C Ti Al Ti C Ti Al Ti C Ti Al Ti C Ti Al Ti C Ti Al Ti C Ti Al Ti C Ti Al Ti C Ti Al Ti C Ti Al Ti C Ti Al Ti C Ti Al Ti C Ti Al Ti C Ti Al Ti C Ti Al Ti C Ti Al Cr C Cr Al Cr C Cr Al Cr C Cr Al Cr C Cr Al Cr C Cr Al Cr C Cr Al Cr C Cr Al Cr C Cr Al Cr C Cr Al Cr C Cr Al Cr C Cr Al Cr C Cr Al Cr C Cr Al Cr C Cr Al Cr C Cr Al Cr C Cr Al Cr C Cr Al Cr C Cr Al Cr C Cr Al Cr C Cr Al Cr C Cr Al Cr C Cr Al Cr C Cr Al Cr C Cr Al Cr C Cr Al Cr C Cr Al Cr C Cr Al Cr C Cr Al Cr C Cr Al Cr C Cr Al Cr C Cr Al Cr C Cr Al Cr C Cr Al Cr C Cr Al Cr C Cr Al Cr C Cr Al Cr C Cr Al Cr C Cr", "substrate_atoms": 128, "positions_from_the_learned_potential_A": [[0.01, 1.76, 6.98], [1.53, 0.88, 9.21], [-6.1, 10.57, 10.38], [0.0, 1.76, 11.52], [1.53, 0.88, 13.77], [0.01, 1.75, 16.03], [-6.09, 10.57, 17.18], [1.59, 0.87, 18.33], [-1.52, 4.4, 6.98], [0.0, 3.52, 9.21], [-1.52, 2.64, 10.38], [-1.52, 4.4, 11.52], [0.0, 3.52, 13.77], [-1.53, 4.4, 16.03], [10.67, 2.62, 17.13], [-0.05, 3.47, 18.33], [-3.05, 7.05, 6.98], [-1.52, 6.17, 9.21], [-3.05, 5.29, 10.38], [-3.05, 7.05, 11.52], [-1.53, 6.17, 13.77], [-3.05, 7.05, 16.04], [-3.04, 5.29, 17.17], [-1.5, 6.18, 18.34], [-4.57, 9.69, 6.98], [-3.05, 8.81, 9.21], [-4.58, 7.93, 10.38], [-4.58, 9.69, 11.52], [-3.05, 8.81, 13.77], [-4.58, 9.68, 16.03], [7.62, 7.93, 17.18], [-3.07, 8.84, 18.34], [3.06, 1.76, 6.98], [4.58, 0.88, 9.21], [-3.05, 10.57, 10.38], [3.05, 1.76, 11.52], [4.58, 0.88, 13.77], [3.06, 1.77, 16.03], [-3.04, 10.57, 17.12], [4.57, 0.87, 18.34], [1.53, 4.4, 6.98], [3.05, 3.52, 9.21], [1.53, 2.64, 10.38], [1.53, 4.4, 11.52], [3.05, 3.52, 13.77], [1.51, 4.4, 16.03], [1.53, 2.64, 17.18], [3.04, 3.58, 18.34], [0.01, 7.05, 6.98], [1.53, 6.17, 9.21], [0.0, 5.29, 10.38], [0.0, 7.05, 11.52], [1.53, 6.17, 13.77], [0.01, 7.04, 16.03], [-0.0, 5.27, 17.17], [1.52, 6.17, 18.34], [-1.52, 9.69, 6.98], [0.0, 8.81, 9.21], [-1.52, 7.93, 10.38], [-1.52, 9.69, 11.52], [0.0, 8.81, 13.77], [-1.52, 9.68, 16.02], [-1.53, 7.92, 17.16], [0.01, 8.74, 18.34], [6.11, 1.76, 6.98], [7.63, 0.88, 9.21], [0.0, 10.57, 10.38], [6.1, 1.76, 11.52], [7.63, 0.88, 13.77], [6.09, 1.75, 16.04], [-0.01, 10.54, 17.17], [7.56, 0.91, 18.34], [4.58, 4.4, 6.98], [6.11, 3.52, 9.21], [4.58, 2.64, 10.38], [4.58, 4.4, 11.52], [6.1, 3.52, 13.77], [4.59, 4.4, 16.03], [4.57, 2.65, 17.18], [6.11, 3.5, 18.35], [3.06, 7.05, 6.98], [4.58, 6.17, 9.21], [3.05, 5.29, 10.38], [3.05, 7.05, 11.52], [4.58, 6.17, 13.77], [3.06, 7.05, 16.02], [3.04, 5.3, 17.13], [4.56, 6.13, 18.35], [1.53, 9.69, 6.98], [3.05, 8.81, 9.21], [1.53, 7.93, 10.38], [1.53, 9.69, 11.52], [3.05, 8.81, 13.77], [1.53, 9.69, 16.04], [1.55, 7.93, 17.17], [3.1, 8.85, 18.34], [9.16, 1.76, 6.98], [10.68, 0.88, 9.21], [3.05, 10.57, 10.38], [9.16, 1.76, 11.52], [10.68, 0.88, 13.77], [9.15, 1.76, 16.02], [9.14, 0.02, 17.17], [10.68, 0.87, 18.34], [7.64, 4.4, 6.98], [9.16, 3.52, 9.21], [7.63, 2.64, 10.38], [7.63, 4.4, 11.52], [9.16, 3.52, 13.77], [7.64, 4.41, 16.04], [7.63, 2.65, 17.15], [9.18, 3.52, 18.34], [6.11, 7.05, 6.98], [7.63, 6.17, 9.21], [6.11, 5.29, 10.38], [6.1, 7.05, 11.52], [7.63, 6.17, 13.77], [6.11, 7.04, 16.04], [6.12, 5.28, 17.19], [7.66, 6.18, 18.34], [4.58, 9.69, 6.98], [6.11, 8.81, 9.21], [4.58, 7.93, 10.38], [4.58, 9.69, 11.52], [6.1, 8.81, 13.77], [4.58, 9.7, 16.04], [4.58, 7.91, 17.16], [6.07, 8.82, 18.34], [4.97, 0.18, 31.42], [5.62, 1.66, 29.24], [6.58, 0.36, 28.17], [4.98, 0.17, 27.08], [5.62, 1.66, 24.98], [4.98, 0.18, 22.86], [6.61, 0.39, 21.78], [5.67, 1.69, 20.68], [6.9, 4.63, 31.42], [7.55, 6.11, 29.24], [8.51, 4.81, 28.17], [6.9, 4.63, 27.08], [7.55, 6.11, 24.98], [6.9, 4.63, 22.87], [8.51, 4.8, 21.76], [7.53, 6.11, 20.78], [4.65, 2.96, 31.42], [5.3, 4.44, 29.24], [6.26, 3.14, 28.17], [4.66, 2.96, 27.08], [5.29, 4.44, 24.98], [4.65, 2.96, 22.87], [6.25, 3.17, 21.79], [5.26, 4.46, 20.68], [2.4, 1.29, 31.42], [3.05, 2.77, 29.24], [4.01, 1.47, 28.17], [2.41, 1.29, 27.08], [3.05, 2.77, 24.98], [2.4, 1.29, 22.86], [4.04, 1.45, 21.77], [3.05, 2.7, 20.71], [-3.38, 9.09, 31.42], [-2.73, 10.56, 29.24], [-1.77, 9.26, 28.17], [-3.38, 9.08, 27.08], [-2.73, 10.56, 24.97], [-3.37, 9.09, 22.84], [-1.79, 9.27, 21.74], [-2.76, 10.57, 20.67], [6.58, 7.42, 31.42], [-4.98, 8.89, 29.24], [-4.02, 7.59, 28.17], [6.58, 7.41, 27.08], [-4.98, 8.9, 24.98], [6.59, 7.42, 22.87], [-4.01, 7.6, 21.76], [-4.95, 8.91, 20.68], [4.33, 5.75, 31.42], [4.98, 7.22, 29.24], [5.94, 5.92, 28.17], [4.33, 5.74, 27.08], [4.98, 7.22, 24.98], [4.33, 5.74, 22.86], [5.91, 5.94, 21.77], [5.0, 7.28, 20.68], [2.08, 4.08, 31.42], [2.73, 5.55, 29.24], [3.69, 4.26, 28.17], [2.09, 4.07, 27.08], [2.73, 5.56, 24.98], [2.09, 4.07, 22.87], [3.67, 4.23, 21.77], [2.75, 5.54, 20.68], [-0.17, 2.41, 31.42], [0.48, 3.88, 29.24], [1.44, 2.59, 28.17], [-0.16, 2.4, 27.08], [0.48, 3.89, 24.98], [-0.17, 2.41, 22.86], [1.43, 2.59, 21.76], [0.54, 3.94, 20.72], [9.79, 0.74, 31.42], [10.44, 2.21, 29.24], [11.4, 0.92, 28.17], [9.8, 0.73, 27.08], [10.44, 2.22, 24.97], [9.79, 0.74, 22.87], [11.36, 0.91, 21.78], [10.45, 2.24, 20.67], [6.26, 10.2, 31.42], [0.8, 1.1, 29.24], [-4.34, 10.38, 28.17], [6.26, 10.19, 27.08], [0.8, 1.11, 24.98], [6.26, 10.2, 22.87], [-4.36, 10.41, 21.76], [0.72, 1.13, 20.7], [4.01, 8.53, 31.42], [4.65, 10.0, 29.24], [5.62, 8.71, 28.17], [4.01, 8.52, 27.08], [4.65, 10.01, 24.98], [4.01, 8.51, 22.87], [5.64, 8.72, 21.79], [4.65, 9.97, 20.68], [1.76, 6.86, 31.42], [2.41, 8.34, 29.24], [3.37, 7.04, 28.17], [1.76, 6.85, 27.08], [2.41, 8.34, 24.98], [1.76, 6.86, 22.86], [3.38, 7.04, 21.75], [2.35, 8.3, 20.71], [-0.49, 5.19, 31.42], [0.16, 6.67, 29.24], [1.12, 5.37, 28.17], [-0.48, 5.18, 27.08], [0.15, 6.67, 24.97], [-0.48, 5.19, 22.86], [1.13, 5.42, 21.77], [0.13, 6.71, 20.67], [9.47, 3.52, 31.42], [-2.09, 5.0, 29.24], [-1.13, 3.7, 28.17], [9.47, 3.51, 27.08], [-2.09, 5.0, 24.97], [9.48, 3.52, 22.84], [-1.1, 3.71, 21.75], [-2.09, 4.98, 20.66], [7.22, 1.85, 31.42], [7.87, 3.33, 29.24], [8.83, 2.03, 28.17], [7.23, 1.84, 27.08], [7.87, 3.33, 24.97], [7.24, 1.86, 22.86], [8.83, 2.04, 21.74], [7.83, 3.33, 20.67], [1.44, 9.64, 31.42], [8.19, 0.55, 29.24], [3.05, 9.82, 28.17], [1.44, 9.63, 27.08], [8.19, 0.55, 24.98], [1.44, 9.64, 22.88], [3.06, 9.78, 21.78], [8.25, 0.51, 20.71], [-0.81, 7.97, 31.42], [-0.16, 9.45, 29.24], [0.8, 8.15, 28.17], [-0.81, 7.96, 27.08], [-0.17, 9.45, 24.98], [-0.82, 7.98, 22.86], [0.76, 8.18, 21.78], [-0.18, 9.52, 20.71], [-3.06, 6.3, 31.42], [-2.41, 7.78, 29.24], [-1.45, 6.48, 28.17], [-3.05, 6.3, 27.08], [-2.42, 7.78, 24.97], [-3.05, 6.29, 22.87], [-1.45, 6.47, 21.78], [-2.39, 7.74, 20.66]], "relaxed_positions_A": [[0.01, 1.76, 6.98], [1.53, 0.88, 9.21], [-6.1, 10.57, 10.38], [0.0, 1.76, 11.52], [1.53, 0.88, 13.77], [0.01, 1.75, 16.05], [-6.09, 10.58, 17.2], [1.6, 0.89, 18.37], [-1.52, 4.4, 6.98], [0.0, 3.52, 9.21], [-1.52, 2.64, 10.38], [-1.52, 4.4, 11.52], [0.0, 3.52, 13.77], [-1.53, 4.41, 16.04], [10.67, 2.62, 17.15], [-0.05, 3.46, 18.36], [-3.05, 7.05, 6.98], [-1.52, 6.17, 9.21], [-3.05, 5.29, 10.38], [-3.05, 7.05, 11.52], [-1.53, 6.17, 13.77], [-3.04, 7.06, 16.04], [-3.03, 5.29, 17.17], [-1.5, 6.17, 18.38], [-4.57, 9.69, 6.98], [-3.05, 8.81, 9.21], [-4.58, 7.93, 10.38], [-4.58, 9.69, 11.52], [-3.05, 8.81, 13.77], [-4.58, 9.7, 16.05], [7.62, 7.95, 17.18], [-3.07, 8.83, 18.38], [3.06, 1.76, 6.98], [4.58, 0.88, 9.21], [-3.05, 10.57, 10.38], [3.05, 1.76, 11.52], [4.58, 0.88, 13.77], [3.06, 1.78, 16.05], [-3.03, 10.58, 17.15], [4.58, 0.88, 18.39], [1.53, 4.4, 6.98], [3.05, 3.52, 9.21], [1.53, 2.64, 10.38], [1.53, 4.4, 11.52], [3.05, 3.52, 13.77], [1.52, 4.4, 16.05], [1.53, 2.65, 17.2], [3.04, 3.59, 18.38], [0.01, 7.05, 6.98], [1.53, 6.17, 9.21], [0.0, 5.29, 10.38], [0.0, 7.05, 11.52], [1.53, 6.17, 13.77], [0.01, 7.04, 16.06], [-0.0, 5.27, 17.19], [1.51, 6.17, 18.39], [-1.52, 9.69, 6.98], [0.0, 8.81, 9.21], [-1.52, 7.93, 10.38], [-1.52, 9.69, 11.52], [0.0, 8.81, 13.77], [-1.52, 9.68, 16.05], [-1.53, 7.93, 17.18], [0.02, 8.71, 18.38], [6.11, 1.76, 6.98], [7.63, 0.88, 9.21], [0.0, 10.57, 10.38], [6.1, 1.76, 11.52], [7.63, 0.88, 13.77], [6.09, 1.76, 16.06], [-0.01, 10.54, 17.2], [7.54, 0.93, 18.38], [4.58, 4.4, 6.98], [6.11, 3.52, 9.21], [4.58, 2.64, 10.38], [4.58, 4.4, 11.52], [6.1, 3.52, 13.77], [4.59, 4.41, 16.05], [4.57, 2.66, 17.2], [6.11, 3.52, 18.39], [3.06, 7.05, 6.98], [4.58, 6.17, 9.21], [3.05, 5.29, 10.38], [3.05, 7.05, 11.52], [4.58, 6.17, 13.77], [3.06, 7.06, 16.05], [3.04, 5.3, 17.16], [4.58, 6.13, 18.38], [1.53, 9.69, 6.98], [3.05, 8.81, 9.21], [1.53, 7.93, 10.38], [1.53, 9.69, 11.52], [3.05, 8.81, 13.77], [1.53, 9.69, 16.07], [1.56, 7.93, 17.2], [3.12, 8.86, 18.39], [9.16, 1.76, 6.98], [10.68, 0.88, 9.21], [3.05, 10.57, 10.38], [9.16, 1.76, 11.52], [10.68, 0.88, 13.77], [9.14, 1.76, 16.05], [9.13, 0.03, 17.2], [10.68, 0.87, 18.39], [7.64, 4.4, 6.98], [9.16, 3.52, 9.21], [7.63, 2.64, 10.38], [7.63, 4.4, 11.52], [9.16, 3.52, 13.77], [7.63, 4.41, 16.05], [7.63, 2.66, 17.17], [9.18, 3.54, 18.38], [6.11, 7.05, 6.98], [7.63, 6.17, 9.21], [6.11, 5.29, 10.38], [6.1, 7.05, 11.52], [7.63, 6.17, 13.77], [6.1, 7.06, 16.05], [6.12, 5.29, 17.19], [7.67, 6.2, 18.34], [4.58, 9.69, 6.98], [6.11, 8.81, 9.21], [4.58, 7.93, 10.38], [4.58, 9.69, 11.52], [6.1, 8.81, 13.77], [4.58, 9.7, 16.06], [4.59, 7.92, 17.18], [6.08, 8.83, 18.39], [4.96, 0.18, 31.36], [5.61, 1.66, 29.17], [6.57, 0.36, 28.11], [4.97, 0.17, 27.02], [5.62, 1.66, 24.93], [4.97, 0.17, 22.85], [6.61, 0.39, 21.77], [5.66, 1.68, 20.7], [6.89, 4.63, 31.36], [7.53, 6.11, 29.17], [8.5, 4.81, 28.11], [6.89, 4.62, 27.02], [7.54, 6.11, 24.93], [6.89, 4.63, 22.85], [8.49, 4.8, 21.74], [7.49, 6.08, 20.74], [4.64, 2.96, 31.36], [5.29, 4.44, 29.17], [6.25, 3.14, 28.11], [4.64, 2.96, 27.02], [5.28, 4.44, 24.93], [4.64, 2.95, 22.86], [6.24, 3.16, 21.78], [5.23, 4.45, 20.69], [2.39, 1.29, 31.36], [3.04, 2.77, 29.17], [4.0, 1.47, 28.11], [2.4, 1.29, 27.02], [3.04, 2.77, 24.93], [2.38, 1.28, 22.84], [4.03, 1.45, 21.78], [3.07, 2.67, 20.7], [-3.39, 9.08, 31.36], [-2.75, 10.56, 29.17], [-1.78, 9.26, 28.11], [-3.39, 9.08, 27.02], [-2.74, 10.56, 24.93], [-3.39, 9.07, 22.82], [-1.79, 9.26, 21.73], [-2.76, 10.57, 20.68], [6.57, 7.41, 31.36], [-4.99, 8.89, 29.17], [-4.03, 7.59, 28.11], [6.57, 7.41, 27.02], [-4.99, 8.89, 24.93], [6.58, 7.41, 22.84], [-4.02, 7.57, 21.73], [-4.94, 8.91, 20.68], [4.32, 5.74, 31.36], [4.96, 7.22, 29.17], [5.93, 5.92, 28.11], [4.32, 5.74, 27.02], [4.97, 7.21, 24.93], [4.31, 5.74, 22.84], [5.9, 5.93, 21.76], [4.98, 7.29, 20.68], [2.07, 4.08, 31.36], [2.72, 5.55, 29.17], [3.68, 4.25, 28.11], [2.07, 4.07, 27.02], [2.72, 5.55, 24.93], [2.08, 4.06, 22.84], [3.66, 4.22, 21.76], [2.74, 5.53, 20.69], [-0.18, 2.41, 31.36], [0.47, 3.88, 29.17], [1.43, 2.58, 28.11], [-0.18, 2.4, 27.02], [0.47, 3.89, 24.93], [-0.17, 2.42, 22.83], [1.43, 2.58, 21.71], [0.54, 3.97, 20.7], [9.78, 0.74, 31.36], [10.43, 2.21, 29.17], [11.39, 0.91, 28.11], [9.78, 0.73, 27.02], [10.43, 2.22, 24.93], [9.78, 0.73, 22.85], [11.36, 0.91, 21.78], [10.44, 2.24, 20.68], [6.25, 10.2, 31.36], [0.79, 1.1, 29.17], [-4.35, 10.37, 28.11], [6.25, 10.19, 27.02], [0.79, 1.11, 24.93], [6.26, 10.2, 22.85], [-4.37, 10.4, 21.74], [0.68, 1.11, 20.68], [4.0, 8.53, 31.36], [4.64, 10.0, 29.17], [5.61, 8.7, 28.11], [4.0, 8.52, 27.02], [4.65, 10.0, 24.93], [4.0, 8.5, 22.85], [5.64, 8.72, 21.78], [4.64, 9.97, 20.71], [1.75, 6.86, 31.36], [2.39, 8.33, 29.17], [3.36, 7.04, 28.11], [1.75, 6.85, 27.02], [2.4, 8.33, 24.94], [1.76, 6.86, 22.85], [3.36, 7.03, 21.73], [2.32, 8.3, 20.7], [-0.5, 5.19, 31.36], [0.15, 6.66, 29.17], [1.11, 5.37, 28.11], [-0.5, 5.18, 27.02], [0.14, 6.67, 24.93], [-0.49, 5.19, 22.85], [1.13, 5.41, 21.78], [0.12, 6.7, 20.7], [9.46, 3.52, 31.36], [-2.1, 5.0, 29.17], [-1.14, 3.7, 28.11], [9.46, 3.51, 27.02], [-2.1, 4.99, 24.93], [9.46, 3.51, 22.82], [-1.11, 3.71, 21.74], [-2.1, 4.96, 20.66], [7.21, 1.85, 31.36], [7.86, 3.33, 29.17], [8.82, 2.03, 28.11], [7.21, 1.84, 27.02], [7.87, 3.33, 24.93], [7.24, 1.86, 22.84], [8.83, 2.03, 21.72], [7.82, 3.32, 20.67], [1.43, 9.64, 31.36], [8.18, 0.54, 29.17], [3.04, 9.82, 28.11], [1.43, 9.63, 27.02], [8.18, 0.55, 24.94], [1.43, 9.63, 22.86], [3.05, 9.77, 21.79], [8.26, 0.48, 20.7], [-0.82, 7.97, 31.36], [-0.18, 9.45, 29.17], [0.79, 8.15, 28.11], [-0.82, 7.96, 27.02], [-0.18, 9.44, 24.94], [-0.84, 7.98, 22.84], [0.75, 8.18, 21.77], [-0.18, 9.54, 20.71], [-3.07, 6.3, 31.36], [-2.42, 7.78, 29.17], [-1.46, 6.48, 28.11], [-3.07, 6.29, 27.02], [-2.43, 7.78, 24.93], [-3.07, 6.28, 22.83], [-1.46, 6.46, 21.77], [-2.39, 7.73, 20.65]], "largest_force_eV_per_A": 0.031}, "run_times": ["structure search with the learned potential PET-MAD and D3 (280 atoms): 487 s on 16 vCPUs (AMD EPYC).", "r²SCAN+rVV10 relaxation of a slab in our DFT code, 7 runs (128 to 280 atoms): 139 to 1,047 s each on 16 vCPUs (AMD EPYC, Intel Xeon).", "r²SCAN+rVV10 single point of a slab in our DFT code, 3 runs (280 atoms): 507 to 647 s each on 60 vCPUs (Intel Xeon).", "r²SCAN+rVV10 single point of a slab in our DFT code, 4 runs (128 to 152 atoms): 189 to 300 s each on 16 vCPUs (AMD EPYC)."]}